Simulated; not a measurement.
{"formula": "KTl2In3Br6", "space_group": "C2/m", "property": "refractive index and optical absorption", "method": {"name": "r²SCAN+rVV10 by independent particles, moved to HSE06's gap, without excitons, local fields, phonons or spin–orbit coupling", "program": "dft", "known_error": "In our tests on 54 crystals with direct gaps over 1.2 eV, it missed the refractive index measured below the gap by 3% on average, while Abbe numbers were about a quarter too high, and absorption near the edge was often only half the measured."}, "notes": ["If p, d or f levels of Tl form a band edge, spin–orbit coupling mixes them, which can shrink the spread between polarisations.", "The onsets share the error of HSE06's gap. In our tests on 150 semiconductors to which it gave 1 to 4 eV, HSE06 missed the measured gap by 0.3 eV on average, and was up to about 1 eV too narrow in ionic ones.", "In our tests on five halides of Tl or Pb, HSE06's gap with the coupling was 0.4 to 1.0 eV narrower than the measured one.", "Coordinates of k are in the reciprocal axes of the conventional cell.", "The remaining notes are on the crystal's structure and ground state.", "Without spin–orbit coupling, the gap in r²SCAN+rVV10 of a halide of Tl or Pb is typically about 10% too narrow.", "With spin–orbit coupling a gap in r²SCAN+rVV10 is usually too narrow, so it needn't be nearer the real one than the gap without."], "caution": "Some of these results are doubtful; see the notes after them.", "values": {"refractive_index_at_long_wavelengths": 2.3, "electronic_permittivity": 5.29, "refractive_index_at_589_nm": 2.53, "refractive_index_at_589_nm_by_polarisation": {"nearly perpendicular to the ab plane": 2.44, "at 4° from a": 2.52, "along b": 2.63}, "birefringence_at_long_wavelengths": 0.092, "birefringence_at_589_nm": 0.183, "abbe_number": null, "onset_of_direct_absorption_at_1_per_μm_eV": 2.39, "onset_above_band_gap_eV": 0.01, "onset_of_direct_absorption_at_10_per_μm_eV": 2.97, "direct_absorption_at_589_nm_per_μm": 0, "efficiency_of_an_ideal_solar_cell_0.5_μm_thick_by_direct_absorption_percent": 14.3}, "structure": {"cell": {"a": 18.843, "b": 4.879, "c": 8.779, "beta": 91.96}, "sites": [["K", "2a", 0, 0, 0], ["Tl", "4i", 0.3175, 0, 0.7456], ["In", "2c", 0, 0, 0.5], ["In", "4i", 0.3314, 0, 0.2445], ["Br", "4i", 0.1661, 0, -0.007], ["Br", "4i", 0.1675, 0, 0.5012], ["Br", "4i", 0.4962, 0, 0.2451]], "relaxed_in": "r²SCAN+rVV10", "starting_structure": "a calculated one from the Alexandria database"}, "ground_state": {"method": "r²SCAN+rVV10", "program": "dft", "energy_above_hull_meV_per_atom": 44, "magnetic_order": "none"}, "notes_on_the_results": {"notes": ["Every transition is moved up by 0.35 eV, which makes the least direct gap 2.39 eV, as in HSE06. That is also its band gap, to within 0.02 eV.", "The transition across r²SCAN+rVV10's least direct gap, at a point near k = (0.55, 0.45, 0), is allowed: its Kane energy 2|p|²/m is 1.75 eV, as a mean over polarisations.", "Some polarisation reaches 1 per μm at 2.39 eV, and at 2.71 eV all of them do, a spread of 0.32 eV. The first polarisation lies along b and the last nearly perpendicular to the ab plane, 90° apart.", "Up to 9 eV, the mean ε₂, smoothed by 0.1 eV, has a peak of 9.7 at 5.3 eV.", "The mean index rises by 0.2340 from 656 to 486 nm, for an Abbe number of 6.5, which doesn't count, since the crystal absorbs at or near those wavelengths.", "Sunlight (AM1.5G) offers 7.7 mA/cm² above the band gap of 2.38 eV, of which a film 500 nm thick on a mirror, with no reflection at its front, absorbs 7.5. With only the radiative loss of a perfect absorber with that gap, a film's efficiency would be 14.3%.", "Spin–orbit coupling, which is left out, narrows the least direct gap by 0.12 eV, and may move the onsets by as much.", "The remaining notes are on the crystal's structure and ground state.", "The crystal's relaxation moved far from the starting structure."]}, "run_times": {"this_property": ["HSE06 single point with band energies (12 atoms, 30 k-points, bands at 7 k-points): 34 s on 16 vCPUs (Intel Xeon).", "r²SCAN+rVV10 single point with independent-particle optics (12 atoms, 48 k-points, 128 bands, k·p interpolation between the k-points): 90 s on 4 vCPUs (Intel Xeon).", "r²SCAN+rVV10 single point with independent-particle optics (12 atoms, 48 k-points, 1 k-point for the optics, 25 empty bands): 49 s on 4 vCPUs (Intel Xeon).", "Together these used 18 vCPU-minutes."]}}